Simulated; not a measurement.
{"formula": "K2SnBr6", "space_group": "Fm-3m", "property": "electronic permittivity and Born charges", "method": {"name": "HSE06 perturbation theory, with the ions held, on the structure from r²SCAN+rVV10", "program": "dft", "known_error": "In our tests of HSE06 on 19 crystals without moments, the electronic permittivity was typically 2% from the measured one, and at worst 35% too low."}, "notes": ["The indices and the reflectance, at normal incidence, hold well below the gap and above the vibrations, and the polarisability is by Clausius and Mossotti's relation.", "Tensors have x along a and y in the plane of a and b, and a Born tensor is that of the atom at its site's listed position, with a row for each direction of the field.", "The values leave out spin–orbit coupling.", "The remaining notes are on the crystal's structure and ground state.", "A real form can lie above another if it is made at high pressure or temperature. DFT can also misrank two forms, as r²SCAN puts rutile above anatase, and hcp Co above bcc.", "The gap of a halide in r²SCAN+rVV10 is typically 25 to 35% too narrow, by our tests."], "caution": "Some of these results are doubtful; see the notes after them.", "structure": {"cell": {"a": 10.495}, "sites": [["K", "8c", 0.25, 0.25, 0.25], ["Sn", "4a", 0, 0, 0], ["Br", "24e", 0.2484, 0, 0]], "relaxed_in": "r²SCAN+rVV10", "starting_structure": "a calculated one from the Materials Project"}, "values": {"electronic_permittivity": 3.29, "refractive_index": 1.81, "principal_refractive_indices": [1.813, 1.813, 1.813], "birefringence": 0.0, "reflectance_below_the_gap": 0.084, "electronic_polarisability_Å3_per_formula_unit": 29.8, "electronic_permittivity_tensor": [[3.29, 0, 0], [0, 3.29, 0], [0, 0, 3.29]], "born_charges_e": [{"site": "K", "mean": 1.3}, {"site": "Sn", "mean": 3.64}, {"site": "Br", "mean": -1.04, "tensor": [[-1.65, 0, 0], [0, -0.73, 0], [0, 0, -0.73]]}]}, "ground_state": {"method": "r²SCAN+rVV10", "program": "dft", "energy_above_hull_meV_per_atom": 16, "magnetic_order": "none"}, "notes_on_the_results": {"notes": ["Where the gap without exact exchange is narrow or closed, as it is here, HSE06's electronic permittivity can be far off.", "The structure's stability wasn't tested in HSE06. In r²SCAN+rVV10 a vibration at Γ is imaginary, at 35i cm⁻¹.", "The remaining notes are on the crystal's structure and ground state.", "The crystal lies 16 meV per atom above another structure of this formula, one from the Materials Project in space group P2_1/c."]}, "run_times": {"this_property": ["HSE06 single point (9 atoms, 3×3×3 k-mesh): 15 s on 16 vCPUs (Intel Xeon).", "HSE06 DFPT permittivity and Born charges with their ground state (9 atoms, 3×3×3 k-mesh, further k-points of its own for the field's response): 31 s on 32 vCPUs (Intel Xeon).", "Together these used 21 vCPU-minutes."]}}